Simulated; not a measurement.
{"formula": "AcAlF6", "space_group": "R-3m", "property": "Bader charges", "method": {"name": "r²SCAN, with Bader's analysis of the density", "program": "our DFT code", "known_error": "In our tests on over 100 crystals, our DFT code's and VASP's mean charges of an element differed by 0.01 e in the median, and by about 0.3 e at most, in perchlorates, where our DFT code's match a calculation with all the electrons."}, "notes": ["A Bader charge is not an oxidation state: in a salt it's usually smaller, and in an alloy it also counts how the atoms share the space.", "Our own script averages the atoms' charges, and gives any maximum of the density on a bond between two like atoms of a non-metal or metalloid to those atoms.", "The values leave out spin–orbit coupling.", "The remaining notes are on the crystal's structure and ground state.", "The gap of a halide in r²SCAN is typically 25 to 35% too narrow, by our tests."], "structure": {"cell": {"a": 7.057, "c": 6.803}, "sites": [["Al", "3a", 0, 0, 0], ["Ac", "3b", 0, 0, 0.5], ["F", "18h", 0.1168, 0.8832, 0.1614]], "relaxed_in": "r²SCAN", "starting_structure": "a calculated one from the Open Quantum Materials Database"}, "values": {"mean_charges_e": {"Al": 2.64, "Ac": 2.56, "F": -0.87}, "mean_basin_volumes_Å3": {"Al": 3.0, "Ac": 19.8, "F": 12.5}}, "ground_state": {"method": "r²SCAN", "program": "our DFT code", "energy_above_hull_meV_per_atom": 0, "magnetic_order": "none"}, "run_times": {"this_property": ["Our DFT code, r²SCAN single point with Bader charges (8 atoms, 432 k-points): 23 s on 4 vCPUs (Intel Xeon)."]}}